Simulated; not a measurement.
{"formula": "CaSn5Cl12", "space_group": "C2/m", "property": "orbital make-up of the electronic states", "method": {"name": "r²SCAN+rVV10, with Löwdin's projections of the states", "program": "our DFT code", "known_error": "In our tests on 61 crystals, our DFT code and VASP agreed within 0.05 eV on a centre and 1 point on a share nine times in ten, but another choice of orbitals often changes a share by 10 to 60% of itself, and typically moves a centre by 0.1 eV, or by 0.3 for an early metal's d and 0.7 for a metal's p."}, "notes": ["Our DFT code projects the states on free atoms' orbitals, made orthogonal by Löwdin's method, and our own script averages over energy, so counts and shares are approximate.", "A shell's centre is the mean energy of the middle 80% of its filled states, over all its element's atoms, and its marks are the means around their 10% and 90% points. Its count includes its share of the bonds, so a formally empty shell has one too.", "Energies are from the valence-band top, and states are counted down to −17 eV. A shell may have gaps between its marks, so its centre is a mean and needn't be a level. Weight in a distant band can pull a mark far out, and the centre too.", "The shares of the highest filled and the lowest empty state are means over any states that are degenerate with them. Those within 0.3 eV can differ, since a flatter band nearby can outweigh that state.", "The rest of the states lies in shells that aren't named, such as most elements' outer s, or in no orbital, as between the atoms. Most metals' empty p shells aren't projected on, so their neighbours' counts and shares take in part of that weight.", "The empty d shell of Ca is projected on for the shares, and not for the counts.", "The d shell of Ca is wide enough to take in part of the neighbours' states, so its weight in the filled states can be too high.", "These states are calculated without spin–orbit coupling, which would split Sn 5p.", "The remaining notes are on the crystal's structure and ground state.", "The gap of a halide in r²SCAN+rVV10 is typically 25 to 35% too narrow, by our tests."], "values": {"filled_shells": {"Sn 5s": {"electrons_per_atom": 2.0, "centre_eV": -4.59, "lower_mark_eV": -7.1, "upper_mark_eV": -0.3}, "Sn 5p": {"electrons_per_atom": 1.3, "centre_eV": null, "lower_mark_eV": null, "upper_mark_eV": -2.8}, "Cl 3p": {"electrons_per_atom": 5.5, "centre_eV": -2.7, "lower_mark_eV": -4.3, "upper_mark_eV": -1.1}}, "shares_within_0.3_eV_of_the_valence_band_top_percent": {"Cl 3p": 65, "Sn 5s": 33, "Ca 3d": 1, "the rest": 1}, "shares_within_0.3_eV_of_the_conduction_band_bottom_percent": {"Sn 5p": 84, "Cl 3p": 3, "the rest": 13}, "shares_of_the_highest_filled_state_percent": {"Cl 3p": 67, "Sn 5s": 33, "the rest": 1}, "shares_of_the_lowest_empty_state_percent": {"Sn 5p": 85, "Cl 3p": 1, "the rest": 13}}, "structure": {"cell": {"a": 7.344, "b": 12.721, "c": 11.434, "beta": 102.37}, "sites": [["Ca", "2a", 0, 0, 0], ["Sn", "2d", 0, 0.5, 0.5], ["Sn", "4g", 0, 0.3333, 0], ["Sn", "4h", 0, 0.1672, 0.5], ["Cl", "4i", 0.122, 0, 0.3698], ["Cl", "4i", 0.2801, 0, 0.8746], ["Cl", "8j", 0.2029, 0.1608, 0.1257], ["Cl", "8j", 0.1229, 0.334, 0.3667]], "relaxed_in": "r²SCAN+rVV10", "starting_structure": "a calculated one from the Alexandria database"}, "ground_state": {"method": "r²SCAN+rVV10", "program": "our DFT code", "energy_above_hull_meV_per_atom": 84, "magnetic_order": "none"}, "notes_on_the_results": {"notes": ["Part of Sn 5p lies far down, among the s bands, which pull its lower mark down to −15.0 eV, and can pull its centre too, which comes out at −5.04 eV, so neither is given as a value."]}, "run_times": {"this_property": ["Our DFT code, r²SCAN+rVV10 single point with density of states, 2 runs (18 atoms, 48 k-points, 405-point k-mesh for the density of states): 51 to 60 s each on 16 vCPUs (Intel Xeon).", "Of these, the runs added for the analysis of the shells (methods run: r²SCAN+rVV10) used 14 vCPU-minutes.", "Of these, the runs added for the analysis of the band edges (methods run: r²SCAN+rVV10) used 16 vCPU-minutes.", "A calculation may also rest on runs that weren't added for it."]}}